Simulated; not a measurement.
{"formula": "Y2Ag2Sn", "space_group": "P4/mbm", "property": "Mössbauer parameters", "of": {"nucleus": "119Sn"}, "method": {"name": "r²SCAN", "program": "dft", "known_error": "In our tests its isomer shifts missed 27 measured ones by 0.12 mm/s on average, and its splittings were typically a quarter off, and too large for tin(II)."}, "notes": ["The parameters are for atoms at rest. Velocities are for the γ ray of 23.87 keV. The splitting has the sign of eQVzz, for the excited level's tabulated quadrupole moment Q of −132 mb (Stone, IAEA, INDC(NDS)-0833, 2021).", "The isomer shift is against CaSnO₃ or SnO₂, from the density at the nucleus by a straight line that is fitted to the measured shifts of 27 sites. How well it ranks similar crystals hasn't been tested.", "Spin–orbit coupling is left out, which can move the gradients at and beside Sn. In our tests it moved some heavy elements' by next to nothing, and Bi's in Bi₂Se₃ by over half."], "values": {"sites": {"Sn": {"isomer_shift_mm_per_s": 1.86, "quadrupole_splitting_mm_per_s": -0.49, "Vzz_1e21_V_per_m2": 5.94, "asymmetry": 0, "Vzz_axis": "along c"}}}, "structure": {"cell": {"a": 7.782, "c": 3.922}, "sites": [["Y", "4g", 0.1719, 0.6719, 0], ["Ag", "4h", 0.3744, 0.8744, 0.5], ["Sn", "2b", 0, 0, 0.5]], "relaxed_in": "r²SCAN", "starting_structure": "a calculated one from the Alexandria database"}, "ground_state": {"method": "r²SCAN", "program": "dft", "energy_above_hull_meV_per_atom": 88, "magnetic_order": "none"}, "notes_on_the_results": {"notes": ["By Löwdin's projections, Sn's valence shell holds 1.47 s and 3.21 p electrons, of which the p orbital along the axis of Vzz holds 0.99 electrons, and the two across it 1.11 each on average. These counts move charge from anions to cations, so they compare only between sites with like neighbours, and to about 0.03 electron. In our tests an imbalance of under 0.2 electron followed the gradient poorly. In a few test crystals an s electron was worth about +3.6 mm/s of shift, and a p electron −0.4."]}, "run_times": {"this_property": ["r²SCAN single point with electric field gradients, 2 runs (10 atoms): 10 s (784 k-points) and 22 s (1,664 k-points) on 16 vCPUs (AMD EPYC).", "r²SCAN single point (10 atoms, 400 k-points): 44 s on 4 vCPUs (Intel Xeon).", "Together these used 11 vCPU-minutes."]}}